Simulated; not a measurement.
{"property": "local vibrational modes of a defect", "host": "bulk 2H-WSe₂", "formula": "WSe2", "defect": "N on a site of Se paired with Ta on a site of W", "symbol": "N_Se–Ta_W", "charge": "-1", "space_group_of_the_host": "P6_3/mmc", "series": ["Local modes of N on a site of Se paired with another defect, in bulk 2H-WSe₂", "Local modes of N_Se–Ta_W in bulk 2H-WSe₂, by charge", "Local modes of N_Se–Ta_W(-1) across hosts"], "method": "Every value is calculated by DFT, and not measured, in the plane-wave PAW program VASP 6.6.1, and is in the meta-GGA r²SCAN unless it's under another method's name. The cell has 72 sites, on the measured lattice (Schutte et al., Journal of Solid State Chemistry, 1987, doi:10.1016/0022-4596(87)90057-0), with one mean-value k-point, a cutoff of 500 eV and the PAW files N_GW_new, Se_GW, Ta_sv_GW and W_sv_GW. Its charge has a uniform background, and its forces no correction for that. Each run began with a rough one in PBEsol, from neutral atoms, whose mismatch in charge can set off a BRMIX warning there. The form and spin that it starts from were the lowest at this charge in HSE06, in a search of many sites, shapes and spins in our DFT code, on an earlier build, in which this charge is stable for some Fermi levels. That leaves out states whose carrier spreads into the host's bands. Such a search misses a lower form in about 4% of cases. r²SCAN relaxed that start, and moved the light atom (N#1) by ±0.02 Å along three axes. The other force constants began as the perfect supercell's in r²SCAN, with guessed springs for new bonds. Those that a local mode needs were then calculated, by further moves along it, until at least 95% of it lay along calculated moves. That analysis is by our own code. To compare methods, the screened hybrid HSE06 and the GGAs PBEsol and RPBE were each set to relax the defect in that cell, and to move it there along the highest of those modes, up to three (only the highest of a degenerate set), allowing for a small change in their shape. As a check, r²SCAN did the same in a larger cell, of 120 sites. All keep that one lattice. Each method's own would change its values. There is no dispersion term, spin–orbit coupling, temperature or zero-point expansion of the lattice.", "lab_check": "For modes of heavier atoms, r²SCAN passed a check against 45 measured lines in semiconductors, with none in an oxide. It found no mode for one. Its harmonic values of the rest were 2.0% off on average and 9% at worst, and its changes between defects in one host were 8% off, with the right sign in 269 of the 270 that were over 3%. HSE06 was about 2% off, and PBEsol and RPBE 3 to 4% too low. Over both H and heavier atoms, 45 isotope shifts were 4.6% off. Most of the measured lines were read in abstracts, reviews and tables, and no mode in a gap of the host's bands was among them.", "known_error": "In 95 defects in oxides, nitrides and other crystals with wide gaps, a cell of about twice this size changed local modes by 0.5% on average and 2.6% at most, but for one that relaxed otherwise. A 2×2×2 k-mesh changed those of about 120 defects by 0.2% on average and 3% at most. Harder PAW files at 950 eV changed 115 defects' modes by 0.5% on average and 7% at most. Moving every atom changed three defects' by at most 0.2%. A mode near a band's edge can count as local in one cell and not in another, and one can be missed if it's weakly localised, above all in a gap, or if it lies mostly on a displaced neighbour. Under 1,000 cm⁻¹ HSE06's values, which come from its forces, are now and then rough. ", "definitions": "A local mode here lies outside the perfect crystal's phonon bands (over 1% above their top, or in a gap and 2.5% clear of them), and has at least 30% of its kinetic energy on the light atoms and their neighbours. The defect's other atoms may have modes of their own, which are given apart, and only where they were calculated and lie over 2% above the bands. The point group is that of the atoms within about 3 Å of the defect, to 0.05 Å. Modes that it makes degenerate are given as one, at their mean, since the cell's shape and its k-points can split them, and can lower the point group too. Wavenumbers are harmonic unless they're called anharmonic, and are for each element's commonest isotope. Whether a mode shows in infrared absorption or Raman scattering isn't calculated. A light atom's force constants and own wavenumbers are with every other atom held, along its three principal axes, and aren't lines of a spectrum. Its quartiles are those of the wavenumbers among which its kinetic energy along that axis is shared once all atoms move. Inside the host's bands these are rough, since they rest mostly on the perfect crystal's force constants, and are no sharp lines. A small v is a vacancy.", "structure_in_r²SCAN": {"shape": "One Ta lies on a 6-fold site of W, with 1 N at 2.03 Å, 5 Se at 2.57 to 2.60 Å and 4 W at 3.08 to 3.30 Å. One N lies 0.73 Å from a 3-fold site of Se, with 2 W at 2.00 to 2.01 Å and 1 Ta at 2.03 Å. Those two atoms are 2.03 Å apart.", "point_group": "Cs", "atoms_Å": {"N#1": "0.000 0.000 0.000", "W#2": "0.000 1.755 0.965", "W#3": "-1.520 -0.880 0.969", "Ta#4": "1.556 -0.899 0.937"}, "largest_force_left_eV/Å": 0.007}, "electrons_in_r²SCAN": {"net_spin_μB": 1, "moments_in_the_atoms'_spheres_μB": {"N#1": 0.16}, "least_gap_within_one_spin_at_the_k_point_eV": 0.66, "energies_of_other_net_spins_above_it_unrelaxed_eV": {"3 μB": 1.78}}, "top_of_the_host's_phonon_bands_in_r²SCAN": "313 cm⁻¹, from the force constants of a perfect cell of 120 sites. Those lack the long-range field of the longest longitudinal optical waves, which may lie higher, or in a gap. Without that field a gap among the optical bands can also close, and a mode in it then isn't listed.", "local_modes": [{"r²SCAN_wavenumber_cm⁻¹": 599, "degeneracy": 1, "lies": "91% above the host's phonon bands", "shares_of_its_kinetic_energy": {"N#1": 0.97}, "moves_for_a_longest_of_1": {"N#1": "-0.85 0.51 0.16"}, "changes_of_bonds_with_those_moves": {"N#1–W#2": -0.54, "N#1–W#3": -0.51, "N#1–Ta#4": 0.83}, "direction_of_N#1's_move": "81° from the c axis", "isotopes_in_r²SCAN": [{"change": "¹⁵N in place of ¹⁴N at N#1", "wavenumber_cm⁻¹": 580, "shift_cm⁻¹": -19.6}], "by_method_cm⁻¹": {"r²SCAN": 599, "HSE06": 603, "PBEsol": 593, "RPBE": 582, "r²SCAN in the larger cell": 599}, "methods'_range_as_%_of_their_mean": 3.5}, {"r²SCAN_wavenumber_cm⁻¹": 588, "degeneracy": 1, "lies": "88% above the host's phonon bands", "shares_of_its_kinetic_energy": {"N#1": 0.94}, "moves_for_a_longest_of_1": {"N#1": "-0.15 0.06 -0.99"}, "changes_of_bonds_with_those_moves": {"N#1–W#2": 0.45, "N#1–W#3": 0.42, "N#1–Ta#4": 0.64}, "direction_of_N#1's_move": "9° from the c axis", "isotopes_in_r²SCAN": [{"change": "¹⁵N in place of ¹⁴N at N#1", "wavenumber_cm⁻¹": 569, "shift_cm⁻¹": -18.7}], "by_method_cm⁻¹": {"r²SCAN": 588, "HSE06": 595, "PBEsol": 574, "RPBE": 566, "r²SCAN in the larger cell": 586}, "methods'_range_as_%_of_their_mean": 5.0}, {"r²SCAN_wavenumber_cm⁻¹": 552, "degeneracy": 1, "lies": "76% above the host's phonon bands", "shares_of_its_kinetic_energy": {"N#1": 0.97}, "moves_for_a_longest_of_1": {"N#1": "0.51 0.86 -0.02"}, "changes_of_bonds_with_those_moves": {"N#1–W#2": -0.77, "N#1–W#3": 0.8}, "direction_of_N#1's_move": "89° from the c axis", "isotopes_in_r²SCAN": [{"change": "¹⁵N in place of ¹⁴N at N#1", "wavenumber_cm⁻¹": 533, "shift_cm⁻¹": -18.1}], "by_method_cm⁻¹": {"r²SCAN": 552, "HSE06": 546, "PBEsol": 553, "RPBE": 536, "r²SCAN in the larger cell": 557}, "methods'_range_as_%_of_their_mean": 3.1}, {"r²SCAN_wavenumber_cm⁻¹": 162, "degeneracy": 1, "lies": "in the gap between the host's phonon bands, from 147 to 175 cm⁻¹", "motion": "It's mostly a motion of other atoms, with under a tenth of its kinetic energy on N#1.", "shares_of_its_kinetic_energy": {"Ta#4": 0.23, "W#3": 0.21, "W#2": 0.2}, "moves_for_a_longest_of_1": {"N#1": "0.04 -0.01 0.85", "W#2": "-0.03 0.92 0.08", "W#3": "-0.84 -0.43 0.07", "Ta#4": "0.87 -0.48 0.05"}, "changes_of_bonds_with_those_moves": {"N#1–W#2": 0.44, "N#1–W#3": 0.47, "N#1–Ta#4": 0.47}}], "light_atoms_in_r²SCAN": [{"atom": "N#1", "neighbours_Å": {"W#2": 2.003, "W#3": 2.006, "Ta#4": 2.027}, "principal_axes": [{"axis": "-0.85 0.51 0.12", "force_constant_eV/Å²": 18.0, "own_wavenumber_cm⁻¹": 590, "quartiles_cm⁻¹": [600, 600, 600]}, {"axis": "0.11 -0.04 0.99", "force_constant_eV/Å²": 16.9, "own_wavenumber_cm⁻¹": 573, "quartiles_cm⁻¹": [590, 590, 590]}, {"axis": "0.51 0.86 -0.02", "force_constant_eV/Å²": 15.2, "own_wavenumber_cm⁻¹": 544, "quartiles_cm⁻¹": [550, 550, 550]}]}], "bonds_by_method_Å": {"mean from N#1 to W#2 and W#3": {"r²SCAN": 2.004, "HSE06": 1.998, "PBEsol": 2.0, "RPBE": 2.017, "r²SCAN in the larger cell": 2.003}}, "host_crystal": {"primitive_cell_Å": ["3.2820 0.0000 0.0000", "-1.6410 2.8423 0.0000", "0.0000 0.0000 12.9600"], "supercell_matrices": {"72 sites": [[-2, 2, 0], [-4, -2, 0], [1, 0, 1]]}}, "run_times": ["r²SCAN relaxation, force constants and local modes, in VASP, in the small cell (72 atoms): 1,930 s on 32 vCPUs (AMD EPYC).", "HSE06 relaxation and displacements, in VASP, in the small cell (72 atoms): 12,266 s on 32 vCPUs (AMD EPYC).", "PBEsol relaxation and displacements, in VASP, in the small cell (72 atoms): 608 s on 32 vCPUs (Intel Xeon).", "RPBE relaxation and displacements, in VASP, in the small cell (72 atoms): 1,313 s on 32 vCPUs (Intel Xeon).", "r²SCAN relaxation and displacements, in VASP, in the main cell (120 atoms): 4,331 s on 32 vCPUs (AMD EPYC).", "r²SCAN single point at another spin, in VASP, in the small cell (72 atoms): 208 s on 32 vCPUs (Intel Xeon)."]}